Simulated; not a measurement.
{"formula": "Cu2HgIn2S5", "space_group": "Cm", "property": "Bader charges", "method": {"name": "r²SCAN, with Bader's analysis of the density", "program": "our DFT code", "known_error": "In our tests on over 100 crystals, our DFT code's and VASP's mean charges of an element differed by 0.01 e in the median, and by about 0.3 e at most, in perchlorates, where our DFT code's match a calculation with all the electrons."}, "notes": ["Sites are numbered by element in the order of the structure's list, and are given only where an element's atoms differ by 0.05 e or more.", "A Bader charge is not an oxidation state: in a salt it's usually smaller, and in an alloy it also counts how the atoms share the space.", "Our own script averages the atoms' charges, and gives any maximum of the density on a bond between two like atoms of a non-metal or metalloid to those atoms.", "Electrons between the atoms, as in an electride, count as an atom's unless the density has a maximum there.", "The values leave out spin–orbit coupling.", "The remaining notes are on the crystal's structure and ground state.", "r²SCAN puts Cu's and Ag's filled d levels too high, so such a compound's gap is typically 0.6 to 1.1 eV too narrow, and can close."], "structure": {"cell": {"a": 20.69, "b": 3.966, "c": 5.594, "beta": 105.41}, "sites": [["Cu", "2a", 0, 0, 0], ["Cu", "2a", 0.1903, 0, 0.1945], ["Hg", "2a", 0.4032, 0, 0.4164], ["In", "2a", 0.595, 0, 0.6058], ["In", "2a", 0.7924, 0, 0.8071], ["S", "2a", 0.0946, 0, 0.3325], ["S", "2a", 0.2858, 0, 0.5265], ["S", "2a", 0.4998, 0, 0.7941], ["S", "2a", 0.694, 0, 0.9823], ["S", "2a", 0.9013, 0, 0.1222]], "relaxed_in": "r²SCAN", "starting_structure": "a calculated one, made by putting other elements into a structure from the Materials Project or the Crystallography Open Database and relaxing it with the learned potential PET-OMat"}, "values": {"mean_charges_e": {"Cu": 0.54, "Hg": 0.55, "In": 1.3, "S": -0.85}, "charges_of_unlike_sites_e": {"S1": -0.91, "S2": -0.87, "S3": -0.78, "S4": -0.92, "S5": -0.76}, "mean_basin_volumes_Å3": {"Cu": 14.3, "Hg": 24.6, "In": 19.1, "S": 26.0}}, "ground_state": {"method": "r²SCAN", "program": "our DFT code", "energy_above_hull_meV_per_atom": 13, "magnetic_order": "none"}, "run_times": {"this_property": ["Our DFT code, r²SCAN single point with Bader charges (10 atoms, 405 k-points): 12 s on 16 vCPUs (AMD EPYC)."]}}